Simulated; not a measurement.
{"formula": "Y2MgIr", "space_group": "P4/mmm", "property": "relaxed structure and formation energy", "method": {"name": "r²SCAN", "program": "our DFT code", "known_error": "On alloys and other crystals with few anions or none in our tests, it missed measured formation enthalpies by 0.05 eV per atom and volumes by 1.5% on average. Its competing phases and elements may have used any of our builds. Put on one zero, their energies agreed within 0.13 meV per atom in nine of ten, but about one magnetic run in fifty ended in another state."}, "notes": ["A learned potential took the relaxation's first steps, and DFT finished it. No distortion of lower symmetry was looked for, except any that an order of spins or orbitals brings, so the crystal may be unstable against one.", "The values with spin–orbit coupling rest on a further run, with no atom moved. All the others leave it out. In our tests on six compounds, our DFT code and VASP differed by 0.01 eV per atom on average in the coupling's effect on the formation energy.", "The hull is built from a list of measured and predicted phases of these elements, in the same method. Most of those were relaxed by a learned potential and then loosely by DFT, which in a few left the potential's cell as it was.", "In our tests the cohesive energies of 22 transition metals missed by 0.4 eV per atom on average, and a compound carries its elements' errors in proportion.", "The states at the Fermi level are averaged over about 0.1 eV.", "The formation energy is relative to hcp Y (ferromagnetic in r²SCAN, unlike the real metal; the moments lower that metal by about 40 meV per Y atom), hcp Mg and fcc Ir."], "structure": {"cell": {"a": 3.504, "c": 7.816}, "sites": [["Y", "2g", 0, 0, 0.2924], ["Mg", "1c", 0.5, 0.5, 0], ["Ir", "1d", 0.5, 0.5, 0.5]], "relaxed_in": "r²SCAN", "before_relaxation": {"source": "a calculated one from the Alexandria database", "space_group": "P4/mmm", "cell": {"a": 3.557, "c": 7.594}, "sites": [["Y", "2g", 0, 0, 0.2885], ["Mg", "1c", 0.5, 0.5, 0], ["Ir", "1d", 0.5, 0.5, 0.5]]}}, "values": {"formation_energy_eV_per_atom": -0.518, "energy_above_hull_meV_per_atom": 73, "cohesive_energy_eV_per_atom": 4.79, "band_gap_eV": 0.0, "states_at_fermi_level_per_eV_per_atom": 0.67, "unenhanced_sommerfeld_coefficient_mJ_per_K2_per_mol_of_atoms": 1.58, "density_g_per_cm3": 6.82, "volume_Å3_per_atom": 24.0, "magnetic_order": "none", "formation_energy_with_spin_orbit_eV_per_atom": -0.506, "band_gap_with_spin_orbit_eV": 0.0, "states_at_fermi_level_with_spin_orbit_per_eV_per_atom": 0.67, "dimensions_of_bonding": 3, "is_polar": false, "nearest_neighbours_Å": {"Y–Ir": 2.96, "Y–Mg": 3.37}, "neighbours": {"Y": "4 Ir at 2.96 Å, 5 Y (1 at 3.25 and 4 at 3.50 Å) and 4 Mg at 3.37 Å", "Mg": "8 Y at 3.37 Å and 4 Mg at 3.50 Å", "Ir": "8 Y at 2.96 Å [cube]"}, "shortest_distances_of_other_pairs_Å": {"Ir–Ir": 3.5, "Mg–Ir": 3.91}, "lowest_mixture_of_other_formulas": [{"formula": "Y7Ir3", "space_group": "Pnma", "share_of_atoms": 0.534, "formation_energy_eV_per_atom": -0.713, "structure_is_by_analogy": true}, {"formula": "YMgIr", "space_group": "Pnma", "share_of_atoms": 0.248, "formation_energy_eV_per_atom": -0.714, "structure_is_from": "OQMD"}, {"formula": "Y6Mg23Ir", "space_group": "Fm-3m", "share_of_atoms": 0.218, "formation_energy_eV_per_atom": -0.154, "structure_is_by_analogy": true}], "energy_above_that_mixture_meV_per_atom": 73}, "notes_on_the_results": {"notes": ["Another structure of this formula, one built by analogy in space group Fm-3m, lies 41 meV per atom above the crystal.", "No lower state came from starting with parallel or opposed spins."]}, "run_times": {"relaxation_and_ground_state": ["Our DFT code, r²SCAN single point, 12 runs: from 6 s (4 atoms, 300 k-points, light settings) to 22 s (8 atoms, 192 k-points, spin-polarised, light settings) on 4 vCPUs (AMD EPYC), summing to 2.0 min.", "Our DFT code, r²SCAN relaxation (4 atoms, 384 k-points, 6 steps): 14 s on 4 vCPUs (AMD EPYC).", "Our DFT code, r²SCAN relaxation (4 atoms, 2,250 k-points, 6 steps): 17 s on 16 vCPUs (AMD EPYC).", "Our DFT code, r²SCAN single point with band energies (4 atoms, 486 k-points, bands at 214 k-points): 12 s on 4 vCPUs (AMD EPYC).", "Our DFT code, r²SCAN single point with density of states (4 atoms, 1,600 k-points): 18 s on 4 vCPUs (AMD EPYC).", "Our DFT code, r²SCAN+SOC single point with density of states (4 atoms, 1,600 k-points): 15 s on 16 vCPUs (AMD EPYC).", "Together these used 19 vCPU-minutes."]}}